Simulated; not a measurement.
{"material": "amorphous Al₀.₅Ti₀.₅O₁.₅N₀.₁₇ on monolayer WSe₂", "family": "amorphous insulators on monolayer channels", "design": {"channel": "WSe2", "host": "Al", "guest": "Ti", "share": 0.5, "nitrogen": 0.1}, "what": "one periodic stack of amorphous Al₀.₅Ti₀.₅O₁.₅N₀.₁₇ and monolayer WSe₂, with two interfaces", "formula": "Al25Ti25W12H8N9O78Se24", "method": "A stack is periodic, with one perfect trigonal prismatic sheet of 12 formula units between the two faces of a film of the insulator. The film was melted and quenched alone by the learned potential PET-MAD, with every mass set to 25 u, and four hydrogens on each face, which extra anions balance (two H₂O in an oxide). Restraints kept it within 21 Å, the anions apart, and each hydrogen on an anion near its face. That potential, with D3's dispersion, laid the sheet on the film and set the stack's height. Then r²SCAN+rVV10 relaxed its atoms for up to about eight steps at Γ, and r²SCAN at one other k-point lined up the sheet and the film's middle by the potentials at their atoms. The insulator's edges are medians over 6 cells of the glass alone, which PET-MAD quenched and r²SCAN relaxed. They are from PBE0 with 1/ε∞ of exact exchange, in one snapshot of PET-MAD's zero-point and 300 K vibrations. The sheet is cut from the 2H crystal, as r²SCAN+rVV10 relaxes that. Its edges are the free sheet's in HSE06, each moved as spin–orbit coupling moves r²SCAN's. The code is our DFT code, but for the crystal, the spin–orbit shifts and the glass's ε∞, which are VASP's.", "check_against_measurements": {"summary": "This method failed its check, against 20 barriers for holes by photoemission on MoS₂ and WS₂ of one or more layers. A change of insulator was 1.31 eV off (root mean square), where 0.5 was allowed and predicting no change gives 1.28. The values were 1.0 eV off, and the worst, one each of TiO₂ and ZnO, 2.5 eV. Three changes of channel on silica were 0.95 eV off, against 0.57. Six conduction edges by internal photoemission were from 0.4 eV too low to 1.4 eV too high. These figures are from before hydrogen was tethered to the anions in the melt. The channel's gap, which the barrier for electrons subtracts, is unchecked, as are the density, the permittivity and the bonds.", "properties": {}}, "caveats": ["The barriers rest on the dipoles of the film's faces, which the potential and the assumed amount of hydrogen set, and the standard errors leave that out. The potential feels no long-range field, and nothing keeps a film unpolarised. So a stack's barriers are for the film's middle, between faces whose own can differ by 2 eV. An insulator that is grown on a sheet may meet it quite differently, and its screening of the sheet's gap isn't included.", "A stack has a gap if r²SCAN gives it over 0.3 eV at its one k-point. The others are averaged in, and the mean is unsound if they are the majority.", "By our own rule, a cell is partly crystallised if its cations' strongest Bragg peak is over half a perfect crystal's. Glassy ones have 0.15 to 0.4 of it, and some lie between.", "The hybrid's gaps of these glasses can miss those of real films by about 2 eV either way. Silica's is 9.9 eV against a measured 8.9 (Afanas'ev and Stesmans, 2000).", "The quick quench leaves defects in some films, such as molecules of water, or silicon with under four anions."], "this_stack": {"electron_barrier_ev": 0.606, "hole_barrier_ev": 2.499, "r2scan_gap_at_one_k_point_ev": 1.772}, "mean_of_all_stacks": {"electron_barrier_ev": 0.276, "hole_barrier_ev": 2.832, "percent_with_a_gap": 100.0}, "partly_crystallised": false, "strongest_bragg_peak_of_the_cations": 0.223, "closest_pair_across_without_hydrogen": {"atoms": "Se–O", "angstrom": 3.02}, "hydrogens_on_no_anion": 0, "oxygens_with_two_or_more_hydrogens": 0, "quench_ps": 14.7, "structure_from_learned_potential": {"lattice_angstrom": [[11.424, 0.0, 0.0], [-5.712, 9.894, 0.0], [0.0, 0.0, 23.61]], "sites_fractional": [["W", 0.1795, 0.6748, 0.0666], ["Se", 0.8429, 0.3396, 0.9971], ["Se", 0.8449, 0.3394, 0.1382], ["W", 0.3445, 0.0076, 0.0667], ["Se", 0.0105, 0.6743, 0.9979], ["Se", 0.0137, 0.6755, 0.1371], ["W", 0.1774, 0.1731, 0.0667], ["Se", 0.8435, 0.8397, 0.9968], ["Se", 0.8445, 0.8408, 0.1381], ["W", 0.3445, 0.5061, 0.0665], ["Se", 0.0102, 0.1721, 0.9961], ["Se", 0.0108, 0.1732, 0.1374], ["W", 0.511, 0.8405, 0.067], ["Se", 0.1777, 0.5063, 0.9965], ["Se", 0.1761, 0.5049, 0.1357], ["W", 0.5101, 0.3395, 0.0679], ["Se", 0.1776, 0.0069, 0.996], ["Se", 0.1784, 0.008, 0.1374], ["W", 0.6775, 0.6742, 0.068], ["Se", 0.3451, 0.3398, 0.9964], ["Se", 0.3428, 0.3396, 0.1376], ["W", 0.844, 0.0064, 0.0672], ["Se", 0.5119, 0.6737, 0.9965], ["Se", 0.5088, 0.6728, 0.1373], ["W", 0.6776, 0.1733, 0.0676], ["Se", 0.3455, 0.8416, 0.9962], ["Se", 0.3447, 0.8414, 0.137], ["W", 0.845, 0.5061, 0.0685], ["Se", 0.512, 0.1746, 0.9967], ["Se", 0.5105, 0.173, 0.1376], ["W", 0.0113, 0.8421, 0.0672], ["Se", 0.6795, 0.5068, 0.9994], ["Se", 0.6776, 0.5067, 0.1387], ["W", 0.0094, 0.3381, 0.0664], ["Se", 0.6779, 0.0073, 0.9967], ["Se", 0.6773, 0.0064, 0.1379], ["O", 0.4259, 0.0026, 0.3521], ["O", 0.288, 0.7134, 0.8704], ["O", 0.5507, 0.1713, 0.5496], ["Ti", 0.2913, 0.023, 0.3139], ["O", 0.7749, 0.2129, 0.2873], ["O", 0.0979, 0.2265, 0.7371], ["Ti", 0.8509, 0.5656, 0.4775], ["Ti", 0.4294, 0.6864, 0.7404], ["O", 0.3496, 0.7927, 0.7609], ["O", 0.582, 0.9576, 0.2865], ["Ti", 0.138, 0.3311, 0.433], ["O", 0.6379, 0.7197, 0.3704], ["Al", 0.1196, 0.2154, 0.6609], ["O", 0.691, 0.5254, 0.3067], ["O", 0.6785, 0.0588, 0.6223], ["O", 0.4349, 0.772, 0.374], ["O", 0.3291, 0.0994, 0.7444], ["O", 0.6078, 0.2927, 0.7889], ["O", 0.3413, 0.5054, 0.334], ["Ti", 0.5219, 0.5364, 0.3188], ["O", 0.9302, 0.8233, 0.3271], ["O", 0.6086, 0.859, 0.723], ["Ti", 0.8483, 0.2247, 0.6328], ["Ti", 0.163, 0.6619, 0.4944], ["O", 0.9999, 0.507, 0.8869], ["N", 0.6017, 0.5176, 0.871], ["Ti", 0.339, 0.1361, 0.5425], ["Al", 0.5563, 0.1311, 0.6271], ["O", 0.9642, 0.5397, 0.6615], ["O", 0.2383, 0.2722, 0.3889], ["Al", 0.3977, 0.5609, 0.5207], ["Al", 0.6863, 0.6463, 0.6965], ["O", 0.3192, 0.6596, 0.5157], ["Al", 0.5748, 0.4219, 0.7998], ["Ti", 0.5085, 0.1164, 0.7728], ["O", 0.7251, 0.8362, 0.8399], ["O", 0.5543, 0.9862, 0.8161], ["Ti", 0.2388, 0.3389, 0.7903], ["Al", 0.0576, 0.8372, 0.547], ["O", 0.8528, 0.0719, 0.7859], ["O", 0.4218, 0.3767, 0.2821], ["O", 0.8274, 0.804, 0.6949], ["Al", 0.2519, 0.3111, 0.3094], ["O", 0.0278, 0.7488, 0.4789], ["O", 0.1184, 0.0525, 0.665], ["O", 0.5122, 0.615, 0.6863], ["Al", 0.5978, 0.8366, 0.3376], ["Ti", 0.6853, 0.9395, 0.7941], ["N", 0.1638, 0.7222, 0.5664], ["O", 0.701, 0.9918, 0.3817], ["O", 0.5103, 0.017, 0.4593], ["O", 0.3216, 0.4149, 0.4785], ["O", 0.144, 0.617, 0.3415], ["Ti", 0.2114, 0.019, 0.8046], ["N", 0.3717, 0.0423, 0.8479], ["O", 0.9094, 0.3462, 0.5775], ["O", 0.7069, 0.2885, 0.6402], ["Al", 0.6238, 0.6321, 0.4317], ["Al", 0.5967, 0.1215, 0.3141], ["Al", 0.003, 0.8759, 0.687], ["O", 0.965, 0.0407, 0.4101], ["O", 0.2169, 0.8733, 0.2745], ["O", 0.5628, 0.6628, 0.4954], ["Al", 0.0088, 0.0803, 0.7803], ["N", 0.9872, 0.4968, 0.4739], ["O", 0.7809, 0.6891, 0.4668], ["Ti", 0.7988, 0.469, 0.6244], ["O", 0.1113, 0.3211, 0.2799], ["O", 0.9562, 0.9208, 0.5336], ["O", 0.6954, 0.8113, 0.5927], ["O", 0.2139, 0.6449, 0.663], ["O", 0.1735, 0.9725, 0.3816], ["Ti", 0.5964, 0.1897, 0.4757], ["N", 0.8736, 0.5431, 0.3805], ["O", 0.1173, 0.8051, 0.7002], ["Al", 0.4184, 0.8997, 0.4081], ["O", 0.1804, 0.8376, 0.8111], ["O", 0.5569, 0.7105, 0.2776], ["O", 0.4821, 0.6669, 0.8067], ["Ti", 0.8289, 0.0809, 0.432], ["O", 0.2806, 0.498, 0.7332], ["Al", 0.1519, 0.6974, 0.2753], ["Al", 0.3463, 0.47, 0.6604], ["O", 0.9648, 0.1439, 0.6161], ["Ti", 0.0215, 0.003, 0.3435], ["O", 0.001, 0.7937, 0.6161], ["O", 0.1913, 0.4193, 0.8448], ["O", 0.4195, 0.2208, 0.4719], ["O", 0.0996, 0.5668, 0.7704], ["Ti", 0.1517, 0.5554, 0.8465], ["N", 0.0229, 0.2379, 0.4935], ["Ti", 0.0356, 0.114, 0.5468], ["O", 0.3659, 0.5536, 0.5942], ["Al", 0.9235, 0.3261, 0.5056], ["O", 0.2133, 0.9693, 0.5123], ["O", 0.7602, 0.9537, 0.4906], ["O", 0.3141, 0.3013, 0.6693], ["O", 0.2659, 0.6573, 0.2434], ["O", 0.8277, 0.5441, 0.5521], ["O", 0.4543, 0.8208, 0.6193], ["O", 0.5334, 0.0848, 0.703], ["O", 0.7707, 0.2027, 0.4735], ["N", 0.5365, 0.4623, 0.3964], ["O", 0.0376, 0.9472, 0.7641], ["N", 0.2138, 0.1853, 0.5601], ["Al", 0.2911, 0.612, 0.3631], ["O", 0.4708, 0.1539, 0.2745], ["Al", 0.2964, 0.138, 0.6747], ["Al", 0.3032, 0.6811, 0.5935], ["O", 0.384, 0.1076, 0.6221], ["O", 0.9775, 0.6276, 0.2636], ["Ti", 0.9361, 0.2255, 0.306], ["O", 0.2548, 0.8043, 0.4371], ["N", 0.9726, 0.2979, 0.3846], ["O", 0.6969, 0.5244, 0.6562], ["O", 0.668, 0.5858, 0.7689], ["O", 0.9245, 0.3071, 0.6981], ["Ti", 0.7579, 0.8134, 0.5218], ["O", 0.192, 0.5182, 0.4235], ["Al", 0.1639, 0.8904, 0.4437], ["Ti", 0.0058, 0.4803, 0.3924], ["O", 0.4038, 0.3683, 0.7935], ["O", 0.6272, 0.2399, 0.3724], ["Ti", 0.6773, 0.4131, 0.379], ["Al", 0.3867, 0.3355, 0.4345], ["Al", 0.6314, 0.6666, 0.8256], ["O", 0.6961, 0.4, 0.4598], ["O", 0.1542, 0.3884, 0.6473], ["Ti", 0.8746, 0.6454, 0.3152], ["Ti", 0.6193, 0.8792, 0.6405], ["O", 0.1561, 0.1504, 0.8276], ["Al", 0.176, 0.7424, 0.7514], ["Al", 0.0895, 0.7052, 0.6376], ["O", 0.1953, 0.1225, 0.2996], ["Ti", 0.0874, 0.4686, 0.6955], ["O", 0.9219, 0.0601, 0.3022], ["Al", 0.3585, 0.8708, 0.8335], ["H", 0.2347, 0.5617, 0.2453], ["H", 0.6466, 0.9831, 0.256], ["H", 0.482, 0.2427, 0.2665], ["H", 0.4919, 0.706, 0.2502], ["H", 0.6805, 0.5332, 0.8961], ["H", 0.9917, 0.5727, 0.9099], ["H", 0.4362, 0.1084, 0.8772], ["H", 0.5197, 0.4764, 0.897]]}, "structure_after_r2scan": {"lattice_angstrom": [[11.424, 0.0, 0.0], [-5.712, 9.894, 0.0], [0.0, 0.0, 23.61]], "sites_fractional": [["W", 0.2506, 0.6797, 0.0688], ["Se", 0.914, 0.3442, 0.999], ["Se", 0.9161, 0.3453, 0.1409], ["W", 0.415, 0.0121, 0.0692], ["Se", 0.0825, 0.6809, 0.0], ["Se", 0.0846, 0.6802, 0.1395], ["W", 0.2479, 0.1787, 0.0689], ["Se", 0.9154, 0.8461, 0.9986], ["Se", 0.9145, 0.8453, 0.1409], ["W", 0.415, 0.5114, 0.068], ["Se", 0.0806, 0.1778, 0.9982], ["Se", 0.082, 0.1788, 0.1402], ["W", 0.5813, 0.8461, 0.069], ["Se", 0.2473, 0.5116, 0.9976], ["Se", 0.2492, 0.5109, 0.1385], ["W", 0.5814, 0.3452, 0.0691], ["Se", 0.2477, 0.0118, 0.9985], ["Se", 0.2492, 0.0137, 0.1403], ["W", 0.7492, 0.6795, 0.0693], ["Se", 0.4145, 0.344, 0.9979], ["Se", 0.4147, 0.3457, 0.1394], ["W", 0.9149, 0.0118, 0.0696], ["Se", 0.5828, 0.6804, 0.9982], ["Se", 0.5807, 0.6777, 0.1391], ["W", 0.7487, 0.1792, 0.0699], ["Se", 0.4159, 0.8467, 0.9978], ["Se", 0.4152, 0.8457, 0.1401], ["W", 0.9157, 0.5115, 0.0701], ["Se", 0.5822, 0.1786, 0.9985], ["Se", 0.5814, 0.1789, 0.1401], ["W", 0.0815, 0.8472, 0.0699], ["Se", 0.7503, 0.5124, 0.9993], ["Se", 0.748, 0.5118, 0.1402], ["W", 0.0809, 0.3444, 0.0689], ["Se", 0.7488, 0.0131, 0.9988], ["Se", 0.7479, 0.0116, 0.1404], ["O", 0.4063, 0.0031, 0.3516], ["O", 0.2706, 0.7122, 0.8702], ["O", 0.5361, 0.1702, 0.549], ["Ti", 0.2713, 0.0207, 0.3128], ["O", 0.7553, 0.2124, 0.2867], ["O", 0.0832, 0.2263, 0.7372], ["Ti", 0.831, 0.5637, 0.4768], ["Ti", 0.4153, 0.6846, 0.7419], ["O", 0.3346, 0.7907, 0.7607], ["O", 0.5611, 0.9561, 0.2863], ["Ti", 0.1179, 0.3283, 0.4317], ["O", 0.6162, 0.7161, 0.369], ["Al", 0.103, 0.2148, 0.6611], ["O", 0.6707, 0.523, 0.3068], ["O", 0.6626, 0.0577, 0.6218], ["O", 0.4129, 0.7697, 0.3727], ["O", 0.3146, 0.1, 0.7438], ["O", 0.5922, 0.2896, 0.7877], ["O", 0.3207, 0.5016, 0.3343], ["Ti", 0.5006, 0.5349, 0.318], ["O", 0.911, 0.8218, 0.3278], ["O", 0.5929, 0.8567, 0.723], ["Ti", 0.8317, 0.2246, 0.6326], ["Ti", 0.143, 0.6603, 0.4933], ["O", 0.9817, 0.5087, 0.8849], ["N", 0.597, 0.5163, 0.8715], ["Ti", 0.3208, 0.1345, 0.5415], ["Al", 0.5394, 0.1294, 0.626], ["O", 0.9462, 0.539, 0.6613], ["O", 0.22, 0.2697, 0.3888], ["Al", 0.3792, 0.5599, 0.5201], ["Al", 0.6706, 0.6461, 0.6968], ["O", 0.2972, 0.6552, 0.5151], ["Al", 0.5619, 0.4208, 0.7998], ["Ti", 0.4925, 0.1143, 0.7715], ["O", 0.7115, 0.8357, 0.8388], ["O", 0.5385, 0.9836, 0.8154], ["Ti", 0.2249, 0.3391, 0.7906], ["Al", 0.0395, 0.8348, 0.5467], ["O", 0.8382, 0.0725, 0.7849], ["O", 0.402, 0.3725, 0.2831], ["O", 0.8124, 0.8036, 0.6949], ["Al", 0.2321, 0.3082, 0.3093], ["O", 0.009, 0.7468, 0.4783], ["O", 0.1027, 0.0524, 0.6644], ["O", 0.4964, 0.614, 0.6864], ["Al", 0.5761, 0.8334, 0.3364], ["Ti", 0.6714, 0.9393, 0.794], ["N", 0.1445, 0.7207, 0.5653], ["O", 0.6809, 0.9856, 0.3816], ["O", 0.4919, 0.0151, 0.4583], ["O", 0.303, 0.4139, 0.4781], ["O", 0.1205, 0.6121, 0.3401], ["Ti", 0.198, 0.0204, 0.8049], ["N", 0.3587, 0.0409, 0.8473], ["O", 0.8941, 0.3463, 0.5775], ["O", 0.6894, 0.2873, 0.6397], ["Al", 0.605, 0.6321, 0.431], ["Al", 0.5764, 0.1212, 0.3117], ["Al", 0.9882, 0.8759, 0.6872], ["O", 0.9493, 0.0446, 0.4102], ["O", 0.1948, 0.8692, 0.2752], ["O", 0.544, 0.6642, 0.4946], ["Al", 0.9941, 0.0798, 0.7805], ["N", 0.9676, 0.4958, 0.4731], ["O", 0.7618, 0.6886, 0.4663], ["Ti", 0.7813, 0.4683, 0.6242], ["O", 0.0922, 0.3193, 0.2802], ["O", 0.9383, 0.9187, 0.5331], ["O", 0.6775, 0.81, 0.5925], ["O", 0.1951, 0.6426, 0.6613], ["O", 0.155, 0.9722, 0.3814], ["Ti", 0.5781, 0.1885, 0.4747], ["N", 0.8544, 0.5424, 0.3797], ["O", 0.1028, 0.8048, 0.6997], ["Al", 0.3986, 0.8985, 0.4071], ["O", 0.1668, 0.8393, 0.8104], ["O", 0.5301, 0.7068, 0.2765], ["O", 0.4671, 0.6636, 0.808], ["Ti", 0.8103, 0.0811, 0.4304], ["O", 0.2664, 0.4976, 0.7326], ["Al", 0.1292, 0.693, 0.2735], ["Al", 0.3303, 0.4699, 0.6601], ["O", 0.9496, 0.1445, 0.6157], ["Ti", 0.0028, 0.0016, 0.3433], ["O", 0.9842, 0.7931, 0.6159], ["O", 0.1741, 0.4178, 0.8438], ["O", 0.4015, 0.2186, 0.4713], ["O", 0.0847, 0.5676, 0.7696], ["Ti", 0.1348, 0.555, 0.8461], ["N", 0.0056, 0.2389, 0.4935], ["Ti", 0.0152, 0.1123, 0.5458], ["O", 0.3494, 0.5531, 0.5938], ["Al", 0.9046, 0.3255, 0.5054], ["O", 0.195, 0.9673, 0.5119], ["O", 0.7464, 0.9576, 0.4916], ["O", 0.298, 0.3006, 0.6683], ["O", 0.2488, 0.6556, 0.2455], ["O", 0.8092, 0.5419, 0.5519], ["O", 0.4363, 0.8205, 0.6189], ["O", 0.5162, 0.0811, 0.7015], ["O", 0.7528, 0.2025, 0.4727], ["N", 0.518, 0.4615, 0.3967], ["O", 0.0243, 0.9476, 0.7638], ["N", 0.1945, 0.1825, 0.558], ["Al", 0.2693, 0.6094, 0.3613], ["O", 0.4496, 0.1497, 0.2718], ["Al", 0.2805, 0.1376, 0.6742], ["Al", 0.2857, 0.6806, 0.5924], ["O", 0.3673, 0.107, 0.621], ["O", 0.9552, 0.6251, 0.2619], ["Ti", 0.9159, 0.2228, 0.3048], ["O", 0.235, 0.8025, 0.4361], ["N", 0.9499, 0.2943, 0.3841], ["O", 0.6783, 0.5231, 0.6557], ["O", 0.6524, 0.5852, 0.7689], ["O", 0.9078, 0.307, 0.6977], ["Ti", 0.7402, 0.8143, 0.5212], ["O", 0.1701, 0.5151, 0.422], ["Al", 0.1449, 0.8891, 0.4432], ["Ti", 0.9847, 0.4776, 0.3914], ["O", 0.3911, 0.3696, 0.7944], ["O", 0.6073, 0.2389, 0.3707], ["Ti", 0.6568, 0.4121, 0.3778], ["Al", 0.3677, 0.3337, 0.4345], ["Al", 0.618, 0.6649, 0.827], ["O", 0.6776, 0.3979, 0.459], ["O", 0.1381, 0.3877, 0.6476], ["Ti", 0.8541, 0.6436, 0.314], ["Ti", 0.6015, 0.878, 0.6403], ["O", 0.1419, 0.1496, 0.8273], ["Al", 0.1618, 0.7432, 0.7513], ["Al", 0.0718, 0.7042, 0.6373], ["O", 0.1735, 0.1198, 0.2994], ["Ti", 0.0719, 0.4693, 0.6953], ["O", 0.9013, 0.0577, 0.3024], ["Al", 0.3443, 0.8699, 0.8337], ["H", 0.2152, 0.5591, 0.2445], ["H", 0.617, 0.9744, 0.2531], ["H", 0.4596, 0.238, 0.2635], ["H", 0.4587, 0.6994, 0.2517], ["H", 0.6813, 0.5338, 0.8932], ["H", 0.9808, 0.5713, 0.9123], ["H", 0.4268, 0.1127, 0.874], ["H", 0.5199, 0.4733, 0.8999]]}, "definitions": "The barrier for holes is the channel's valence edge less the insulator's, and that for electrons is the insulator's conduction edge less the channel's. By our own rule, the glass's valence edge passes over one filled level for every 20 anions, which in oxides usually puts it 0.2 to 0.7 eV under the highest, and with nitrogen can put it further. Its conduction edge passes over up to as many empty levels that are spread over fewer than ten atoms.", "run_times": ["r²SCAN and HSE06 on the channel in our DFT code, 2 runs (3 to 12 atoms): 24 to 45 s each on 16 vCPUs (AMD EPYC, Intel Xeon).", "melt, quench and vibrations of the glass with PET-MAD, 6 runs (112 atoms): 2,227 to 2,305 s each on 4 vCPUs (AMD EPYC).", "r²SCAN relaxation of the glass in our DFT code, 6 runs (112 atoms): 220 to 938 s each on 16 vCPUs (AMD EPYC).", "levels of the glass in our DFT code, once with HSE06 and twice with dielectric-dependent PBE0, 6 runs (112 atoms): 280 to 652 s each on 16 vCPUs (AMD EPYC).", "melt and quench of the film with PET-MAD, 16 runs (145 atoms): 2,297 to 2,906 s each on 4 vCPUs (AMD EPYC, Intel Xeon).", "relaxation of the sheet on the film with PET-MAD and D3, 16 runs (181 atoms): 449 to 1,106 s each on 4 vCPUs (AMD EPYC, Intel Xeon).", "r²SCAN+rVV10 relaxation of the stack in our DFT code, 16 runs (181 atoms): 94 to 203 s each on 16 vCPUs (AMD EPYC, Intel Xeon)."]}